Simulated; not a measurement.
{"material": "amorphous Si₁₅Sb₁₃Se₄₃.₂Te₂₈.₈", "family": "chalcogenide glasses", "design": {"Ge": 0, "As": 0, "Sb": 13, "Si": 15, "Ga": 0, "chalcogens": {"Se": 60, "Te": 40}}, "nominal_atomic_percent": {"Si": 15, "Sb": 13, "Se": 43.2, "Te": 28.8}, "method": "One small cell of this glass, which a learned potential quenched from the melt. r²SCAN-D3 in the DFT code relaxed the atoms without spin, in a cell whose volume the potential had set, and HSE06 was run on the result. A gap lies between a cell's highest filled and lowest empty levels at Γ. The gap without tail states leaves about four orbitals per hundred atoms out of each band. The formation energy is from the elements' crystals, with no correction. The quench is many orders of magnitude faster than any real melt's, and the glass has no hydrogen or pores, so a deposited film may be denser or lighter. This composition may crystallise or unmix when it is really melted. In tests r²SCAN-D3 lowered the potential's resting cells by 20 to 75 meV/atom, so the potential's structures are approximate. No glass with Sb and without Ge was compared with measurements. In such selenides this potential has given Sb four Se at 2.72 Å, where measured Ge–Ga–Sb–Se glasses have three at 2.58 Å, so this network may be its artefact.", "check_against_measurements": "None of these values has been checked against measurements.", "atoms_in_the_cell": {"Sb": 10, "Se": 35, "Si": 12, "Te": 23}, "shows_crystalline_order": false, "formation_energy_ev_per_atom": -0.187, "relaxation": {"converged": true, "steps": 18, "energy_change_ev": -2.252, "largest_force_left_ev_per_angstrom": 0.06}, "structure_from_the_learned_potential": {"cubic_cell_side_angstrom": 13.91, "positions_angstrom": {"Sb": [[2.477, 6.076, 1.748], [6.102, 3.725, 9.138], [11.053, 3.414, 5.285], [8.526, 0.79, 6.749], [0.996, 8.396, 5.783], [10.879, 9.812, 0.393], [7.383, 1.694, 13.856], [11.858, 13.253, 6.594], [10.95, 6.586, 3.033], [5.981, 5.52, 0.266]], "Se": [[3.294, 8.761, 11.117], [3.516, 5.462, 13.356], [6.43, 8.302, 3.141], [5.608, 11.878, 11.148], [5.928, 3.206, 1.468], [2.081, 10.096, 1.208], [1.738, 12.252, 12.345], [11.038, 10.729, 6.672], [6.097, 10.003, 0.284], [7.958, 4.913, 3.902], [1.923, 0.568, 5.455], [10.132, 0.113, 4.805], [5.737, 3.303, 6.497], [9.11, 7.724, 0.388], [3.264, 8.387, 4.469], [3.642, 4.196, 9.828], [9.257, 10.765, 2.271], [0.234, 4.864, 1.287], [3.688, 1.612, 12.721], [6.699, 6.919, 6.517], [13.439, 12.183, 3.656], [12.942, 2.542, 6.906], [9.788, 8.113, 4.81], [0.038, 1.653, 13.071], [5.695, 1.219, 9.662], [12.387, 5.6, 4.966], [13.562, 2.053, 3.177], [1.822, 0.948, 9.781], [10.363, 0.348, 8.524], [2.183, 7.246, 7.836], [7.075, 8.701, 10.81], [1.103, 10.94, 6.414], [12.406, 7.485, 8.255], [2.437, 13.83, 1.832], [4.593, 10.039, 8.073]], "Si": [[5.132, 9.82, 10.274], [11.438, 8.652, 9.943], [7.793, 7.126, 4.525], [0.857, 0.123, 3.494], [1.764, 0.602, 12.032], [1.333, 12.189, 0.669], [3.72, 2.012, 10.467], [7.404, 4.779, 6.121], [0.578, 2.411, 5.242], [2.666, 9.141, 8.957], [7.822, 9.185, 1.551], [7.116, 10.522, 12.205]], "Te": [[10.891, 3.893, 13.583], [7.379, 12.125, 7.013], [7.409, 4.449, 12.037], [0.589, 5.404, 11.245], [12.747, 12.485, 1.147], [9.965, 6.817, 10.853], [13.479, 6.762, 13.446], [9.765, 2.135, 1.42], [5.121, 12.802, 5.643], [13.042, 9.41, 11.726], [12.148, 5.247, 9.728], [3.312, 10.698, 3.395], [0.708, 10.744, 8.928], [9.321, 11.667, 12.328], [12.096, 0.203, 12.033], [3.564, 4.013, 3.377], [10.226, 10.715, 9.104], [1.905, 4.545, 5.499], [9.455, 4.286, 7.524], [6.624, 13.422, 1.71], [12.794, 8.573, 2.383], [5.97, 0.926, 3.949], [10.582, 2.404, 11.237]]}}, "structure_relaxed_by_dft": {"cubic_cell_side_angstrom": 13.91, "positions_angstrom": {"Sb": [[2.507, 5.864, 1.857], [6.222, 4.052, 9.076], [11.042, 3.465, 5.254], [8.205, 0.253, 6.666], [0.89, 8.515, 5.655], [11.077, 9.984, 0.478], [7.357, 1.633, 13.623], [11.638, 13.104, 6.944], [11.155, 6.569, 2.894], [6.184, 5.209, 0.757]], "Se": [[3.123, 8.645, 11.038], [3.871, 5.484, 13.582], [6.344, 8.289, 3.146], [5.519, 11.755, 11.009], [6.051, 2.746, 1.679], [1.989, 10.146, 1.262], [1.989, 12.177, 12.334], [10.533, 10.729, 6.978], [5.821, 9.874, 0.182], [8.166, 5.154, 3.948], [1.75, 0.535, 5.491], [10.199, 0.139, 4.98], [5.695, 3.945, 6.486], [9.113, 8.045, 0.425], [3.274, 8.599, 4.57], [3.723, 4.147, 9.748], [8.533, 11.29, 2.436], [0.354, 4.699, 1.045], [3.822, 1.654, 12.612], [7.372, 7.339, 6.615], [13.297, 12.277, 3.447], [12.874, 2.601, 6.923], [9.942, 8.546, 4.115], [0.289, 1.639, 12.522], [6.185, 1.504, 9.599], [12.32, 5.723, 5.046], [13.553, 2.144, 3.179], [2.508, 0.542, 9.535], [9.986, 0.281, 8.636], [1.631, 7.317, 7.834], [6.883, 8.55, 10.79], [1.043, 11.052, 6.379], [11.909, 8.113, 8.448], [2.434, 13.852, 1.852], [4.456, 9.732, 7.982]], "Si": [[4.995, 9.691, 10.189], [11.046, 8.893, 10.413], [8.007, 7.425, 4.434], [0.787, 0.172, 3.463], [2.064, 0.469, 11.773], [1.375, 12.206, 0.624], [4.082, 1.986, 10.353], [7.609, 5.089, 6.17], [0.542, 2.494, 5.273], [2.439, 9.133, 8.924], [7.586, 9.357, 1.535], [6.952, 10.401, 12.17]], "Te": [[11.169, 3.475, 13.684], [7.646, 11.388, 6.542], [7.389, 4.185, 12.344], [0.484, 5.568, 11.009], [12.794, 12.788, 0.955], [10.1, 6.672, 11.3], [13.73, 6.808, 13.516], [9.807, 1.587, 1.192], [4.965, 12.368, 5.91], [12.803, 9.64, 12.1], [12.066, 5.701, 9.572], [3.317, 10.894, 3.536], [0.738, 10.98, 8.912], [9.093, 11.658, 12.494], [12.399, 0.214, 11.366], [3.567, 3.694, 3.341], [9.887, 11.028, 9.736], [2.027, 4.486, 5.496], [9.408, 3.974, 7.54], [6.563, 12.879, 1.84], [13.085, 8.468, 2.19], [6.014, 0.347, 4.15], [10.761, 2.475, 11.18]]}}, "run_times": ["a learned potential's quench at 0.5 K/ps in LAMMPS, 4 melts to a run, 4 runs (399 to 400 atoms): 7,233 to 7,275 s each on 4 vCPUs (AMD EPYC).", "a learned potential's quench of 6 small cells in LAMMPS (79 atoms): 258 s on 4 vCPUs (AMD EPYC).", "r²SCAN-D3 relaxation, 6 runs (79 to 82 atoms): 174 to 587 s each on 16 vCPUs (AMD EPYC).", "r²SCAN-D3 single point, 6 runs (79 to 82 atoms): 8 to 16 s each on 16 vCPUs (AMD EPYC).", "HSE06 single point, 6 runs (79 to 82 atoms): 34 to 53 s each on 16 vCPUs (AMD EPYC, Intel Xeon)."]}